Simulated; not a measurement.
{"formula": "AgAlS2", "space_group": "I-42d", "property": "point defect", "of": {"defect": "Al vacancy"}, "method": {"name": "HSE06 supercell at one k-point, with the atoms held where r²SCAN left them after a search in PBEsol, and corrected for its size", "program": "VASP 6.6.1, with our DFT code for the band gap and the permittivities, and pydefect 0.10.1 for the correction", "known_error": "This sort of defect wasn't checked systematically, but donors' levels deeper than 0.1 eV were 0.3 eV from measured ones on average, and anion vacancies' 0.5 eV."}, "notes": ["Charges from +3 to −3 were calculated, in a supercell of 48 atoms whose images lie 10.4 Å apart. There, at one mean-value k-point, away from Γ, VASP relaxed 43 defect structures with PBEsol, and then, with r²SCAN, the best at each charge that the defect held. A relaxation stops, often at its first step in the second functional, once it is predicted to gain under 4 meV more in the first or 8 meV in the second, and that gain is counted. One that runs out of steps may have up to 50 meV left. The size correction (after Kumagai and Oba) uses a static permittivity of 7.5 to 7.7 by axis.", "Only the nearest neighbours are listed, so longer bonds may be left out.", "The remaining notes are on the crystal's structure and ground state.", "r²SCAN puts Cu's and Ag's filled d levels too high, so such a compound's gap is typically 0.6 to 1.1 eV too narrow, and can close."], "caution": "Some of these results are doubtful; see the notes after them.", "structure": {"cell": {"a": 5.732, "c": 10.34}, "sites": [["Ag", "4a", 0, 0, 0], ["Al", "4b", 0, 0, 0.5], ["S", "8d", 0.2953, 0.25, 0.125]], "relaxed_in": "r²SCAN", "starting_structure": "a measured one from the Crystallography Open Database"}, "values": {"host_band_gap_eV": 3.15, "stable_charges": null, "transition_levels": [{"charges": "+2/+1", "above_valence_band_eV": 0.2, "below_conduction_band_eV": 2.96}, {"charges": "+1/-1", "above_valence_band_eV": 1.08, "below_conduction_band_eV": 2.07}, {"charges": "-1/-3", "above_valence_band_eV": 1.91, "below_conduction_band_eV": 1.24}]}, "ground_state": {"method": "r²SCAN", "program": "our DFT code", "energy_above_hull_meV_per_atom": 0, "magnetic_order": "none"}, "notes_on_the_results": {"notes": ["VASP then ran HSE06 on eight of the defect's structures and on the perfect cell, with the atoms held. Those are the states that were stable in r²SCAN or might become so, and the hybrid hasn't tested any other charge. The valence-band top is the perfect cell's highest level, moved by r²SCAN's step from its k-point to the true top, and the gap of 3.2 eV is HSE06's by our DFT code.", "A hybrid can put a charge's structures and spins in another order than r²SCAN does, and tends to favour bonds between anions. So any other one that r²SCAN had relaxed was to be repeated too, if by r²SCAN's differences of energy it would come within 0.2 eV of being stable in HSE06, or within 0.8 eV where it has more such bonds than r²SCAN's choice. That added three runs, at a charge of +2, +1 and −1. For the charge of −1, a state with one more such bond and no unpaired electron lies 0.61 eV below the first one that HSE06 ran, and takes its place. r²SCAN had put it about as low as its own choice.", "The level (+2/+1) lies 0.20 eV above the valence-band top and 2.96 eV below the conduction-band bottom. (+1/−1) lies 1.08 eV above the valence-band top and 2.07 eV below the conduction-band bottom. It takes more than one electron at once, but there the charge 0 lies 0.02 eV higher, so near that a negative U isn't shown. (−1/−3) lies 1.91 eV above the valence-band top and 1.24 eV below the conduction-band bottom. It takes more than one electron at once, but a charge between may be stable, so a negative U isn't shown.", "At a charge of −3, its 4 nearest S (at first 2.26 Å away) move about 0.05 Å inwards. At a charge of −1, its 4 nearest S (at first 2.26 Å away) move by up to 0.5 Å inwards, and two S have formed a bond of 2.14 Å. At a charge of +1, one S atom nearby moves 2.1 Å, into the empty site, and then has 2 S at 2.07 to 2.13 Å. At a charge of +2, with one unpaired electron and 69% of the atoms' spin on two S, one S atom nearby moves 2.1 Å, into the empty site, and then has 2 S at 2.06 to 2.11 Å.", "At a charge of +1 and 0 at least one starting structure didn't settle, or rearranged the whole cell, and is left out. At a charge of −1 or above, the vacancy's holes can bond the anions around it in many ways. So further starting structures brought those anions together, or moved one towards the empty site. The most promising new structures, if any, were also relaxed in r²SCAN, and count where it finds them clearly lower. A still lower one isn't ruled out. That near the valence-band top, and at so high a charge, (+2/+1) may not lie in the gap at all, given the error of the correction for the cell's size.", "HSE06 often makes so wide a gap too narrow, by a few tenths of an eV or, in the widest, by over 2 eV, so levels may lie further from one edge or both than is given, and one just inside the true gap may be missed.", "Separate calculations, on this crystal or similar ones, suggest that, at a charge of 0, −1, −2 or −3, the vacancy may have a lower structure than this search found, in which an atom of another element has left its own site for the empty one. So the values that this is estimated to change most aren't given, and others may be off by some tenths of an eV. The other values and notes are for the structures that were found, which may persist behind a barrier that wasn't calculated."]}, "run_times": {"this_property": ["Our DFT code, r²SCAN single point (8 atoms, 75 k-points): 3 s on 4 vCPUs (AMD EPYC).", "Our DFT code, HSE06 single point with band energies (8 atoms, 75 k-points, bands at 2 k-points): 19 s on 16 vCPUs (AMD EPYC).", "Our DFT code, r²SCAN single point with band energies (8 atoms, 5×5×5 k-mesh, bands at 4 k-points): 4 s on 4 vCPUs (AMD EPYC).", "Our DFT code, r²SCAN DFPT Γ-point phonons, permittivity and Born charges with their ground state (8 atoms, 5×5×5 k-mesh, further k-points of its own for the field's response): 40 s on 16 vCPUs (Intel Xeon).", "pydefect, finite-size charge corrections, 66 runs: 1 to 5 s each on 4 vCPUs, summing to 2.2 min.", "Its runs, timed or not, include those on the perfect crystal, and the semilocal search for the defect's structures."]}}